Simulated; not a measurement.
{"material": "amorphous Ta₁₆Ti₁₂Te₇₂ oxide", "family": "optical oxide films and glasses", "design": {"base": "Te", "second": "Ta", "second_percent": 16, "third": "Ti", "third_percent": 12, "fourth": null, "fourth_percent": 0}, "nominal_atomic_percent": {"O": 67.53, "Ta": 5.19, "Te": 23.38, "Ti": 3.9}, "method": "One cell of this glass, which learned potentials quenched from the melt and DFT then relaxed. One cell's values scatter about the glass's. Springs kept the hot anions from pairing. So fast a quench leaves more disorder than a real glass has, and the composition may really crystallise or unmix. VASP then calculated the cells in r²SCAN+rVV10 at one k-point, without spin. A cell counts as relaxed if no force is over 0.15 eV/Å. A learned potential proposes how the ions follow a strain or a field, and directions in which it slides are pinned. That can leave one cell's modulus a fifth too high. The moduli are Voigt's averages, an upper bound. Neighbours are counted within 1.32 times the cation's usual distance to its three nearest anions, and their means are over the cations. The mean bond length averages each kind of bond's median. The formation energy is from the elements' crystals and molecules, whose runs had their own cutoff and k-meshes, with no correction. The electrons' responses are plain r²SCAN's. The spectrum is of independent electrons on a finer mesh, with the empty bands raised by HSE06's shift. Tauc's line is fitted where α is 30,000 to 200,000 per cm, and no gap is given where it ends well below the cells' lowest transitions. The index is at 633 nm, from ε∞ in a finite field, with that spectrum's dispersion.", "check_against_measurements": {"summary": "Against measurements on dense films and bulk glasses of oxides and oxynitrides, this method's mean error, and its root-mean-square error in a change, were: density 1% low and 5% (45 cases); Young's modulus 18% low and 21% (29 cases); index 1% high and 3% (34 cases); dielectric constant κ 3% low and 37% (76 cases); Tauc gap 13% low and 23% (31 cases, and 1 with no value). Over amorphous materials of all sorts, they were 1% high and 2% for 50 bond lengths, and 1% high and 13% for 53 coordination numbers. No formation energy or thermal conductivity was compared.", "properties": {"density": {"bar": "met", "least_change_taken_as_resolved": "12%"}, "Young's modulus": {"bar": "missed, with an error in a change of 21% (23% among films), against a bar of 11% and 64% for predicting no change", "least_change_taken_as_resolved": "26%"}, "refractive index": {"bar": "missed, with an error in a change of 4.1% among films, against a bar of 3.5% and 19% for predicting no change", "least_change_taken_as_resolved": "7%"}, "dielectric constant κ": {"bar": "missed, with an error in a change of 37% (45% among films), against a bar of 15% and 90% for predicting no change", "least_change_taken_as_resolved": "57%"}, "Tauc gap": {"bar": "missed, with an error in a change of 23%, against a bar of 9% and 39% for predicting no change", "least_change_taken_as_resolved": "26%"}, "mean bond length": {"bar": "missed, with an error in a change of 2.7% among films, against a bar of 2% and 22% for predicting no change", "least_change_taken_as_resolved": "4%"}, "mean coordination number": {"bar": "missed, with an error in a change of 13% (15% among films), against a bar of 10% and 69% for predicting no change", "least_change_taken_as_resolved": "17%"}}}, "atoms_in_the_cell": {"O": 69, "Ta": 6, "Te": 23, "Ti": 4}, "density_g_per_cm3": 5.805, "youngs_modulus_gpa": 58.011, "mean_coordination": 4.455, "mean_bond_length_angstrom": 1.96, "formation_energy_ev_per_atom": -1.74, "bulk_modulus_gpa": 44.058, "shear_modulus_gpa": 22.651, "failures": [], "structure_from_the_learned_potential": {"cubic_cell_side_angstrom": 11.418, "positions_angstrom": {"O": [[1.416, 8.407, 3.695], [9.132, 6.915, 3.638], [4.122, 4.048, 7.664], [5.009, 9.696, 3.674], [1.589, 5.078, 7.265], [3.142, 4.654, 5.157], [10.789, 11.146, 0.066], [8.533, 2.967, 2.269], [4.402, 5.262, 2.814], [2.488, 7.086, 5.519], [3.106, 3.179, 1.771], [10.898, 10.065, 8.918], [10.628, 10.65, 4.656], [0.865, 2.081, 11.33], [1.242, 5.591, 3.362], [6.194, 3.877, 1.503], [6.647, 10.716, 7.988], [4.931, 2.625, 4.041], [1.987, 10.756, 7.951], [8.672, 0.356, 9.521], [9.841, 2.367, 8.125], [5.057, 0.447, 5.615], [8.364, 9.055, 9.173], [1.749, 0.565, 1.509], [5.01, 1.565, 8.322], [2.101, 2.521, 3.819], [6.41, 9.385, 5.973], [11.273, 2.067, 3.047], [4.492, 9.226, 0.28], [7.302, 2.881, 8.922], [8.098, 9.564, 3.12], [1.693, 9.341, 1.067], [0.159, 3.885, 5.241], [9.634, 2.373, 11.102], [7.023, 7.392, 7.554], [8.856, 5.35, 1.429], [9.279, 4.829, 9.212], [3.581, 9.474, 6.03], [2.206, 8.904, 9.958], [9.027, 10.851, 6.812], [6.785, 0.819, 3.518], [0.364, 9.211, 6.578], [3.055, 1.104, 10.252], [4.277, 6.942, 7.749], [5.971, 10.862, 1.488], [8.221, 10.151, 0.379], [2.024, 6.501, 0.728], [11.184, 6.549, 5.841], [10.647, 8.686, 2.225], [10.238, 8.413, 10.862], [5.968, 6.654, 0.837], [4.837, 7.219, 4.884], [0.497, 4.138, 1.264], [7.366, 4.92, 4.047], [5.036, 2.902, 10.469], [5.924, 5.272, 9.376], [10.252, 7.01, 8.421], [4.351, 9.676, 8.433], [5.884, 5.212, 6.211], [3.755, 8.01, 2.35], [9.711, 1.787, 5.337], [3.875, 6.877, 10.355], [2.672, 10.443, 3.644], [11.066, 5.875, 10.902], [0.343, 1.09, 9.226], [1.93, 2.258, 6.712], [7.141, 1.515, 0.497], [9.097, 8.346, 6.176], [8.592, 5.296, 6.439]], "Ta": [[1.339, 5.531, 5.186], [7.789, 9.181, 7.389], [3.333, 8.603, 4.282], [2.912, 8.161, 0.09], [1.359, 2.477, 1.843], [9.515, 10.16, 10.4]], "Te": [[4.912, 0.663, 3.74], [5.519, 8.885, 1.938], [7.82, 3.361, 0.515], [8.878, 8.136, 2.145], [7.74, 0.115, 1.792], [9.054, 4.684, 3.187], [1.222, 0.162, 10.938], [9.492, 6.72, 10.227], [4.882, 0.957, 10.111], [10.721, 8.398, 5.173], [0.147, 11.024, 7.487], [4.874, 5.161, 0.97], [7.214, 6.354, 5.502], [2.684, 8.917, 7.944], [0.49, 2.058, 4.91], [8.168, 1.397, 8.05], [1.021, 10.084, 2.688], [2.328, 3.503, 8.023], [10.136, 5.27, 7.545], [5.473, 7.112, 9.249], [0.345, 6.012, 1.42], [10.892, 2.785, 9.833], [8.991, 0.094, 4.959]], "Ti": [[5.57, 3.51, 8.831], [5.235, 10.444, 6.777], [4.202, 6.041, 6.072], [3.664, 3.728, 3.545]]}}, "structure_relaxed_by_dft": {"cubic_cell_side_angstrom": 11.499, "positions_angstrom": {"O": [[1.38, 8.424, 3.688], [9.315, 6.881, 3.602], [4.145, 4.058, 7.737], [4.984, 9.789, 3.693], [1.647, 5.097, 7.282], [3.187, 4.737, 5.177], [10.869, 11.212, 11.492], [8.563, 2.946, 2.298], [4.432, 5.273, 2.829], [2.474, 7.153, 5.549], [3.16, 3.17, 1.812], [10.926, 10.145, 8.926], [10.775, 10.742, 4.675], [0.831, 2.085, 11.419], [1.271, 5.605, 3.399], [6.23, 3.892, 1.522], [6.676, 10.811, 7.976], [4.935, 2.633, 4.123], [1.97, 10.813, 8.033], [8.757, 0.394, 9.493], [9.919, 2.458, 8.197], [5.085, 0.431, 5.637], [8.376, 9.154, 9.201], [1.753, 0.593, 1.484], [5.003, 1.595, 8.403], [2.108, 2.582, 3.847], [6.419, 9.395, 6.013], [11.385, 2.125, 3.079], [4.533, 9.254, 0.363], [7.334, 2.887, 8.908], [8.29, 9.54, 3.244], [1.711, 9.39, 1.069], [0.178, 3.906, 5.292], [9.701, 2.416, 11.183], [7.124, 7.435, 7.547], [8.829, 5.286, 1.447], [9.354, 4.885, 9.327], [3.561, 9.548, 6.075], [2.296, 8.973, 10.028], [9.041, 10.885, 6.72], [6.773, 0.84, 3.503], [0.365, 9.281, 6.617], [3.041, 1.209, 10.312], [4.304, 7.01, 7.801], [6.03, 10.869, 1.527], [8.276, 10.333, 0.329], [2.043, 6.564, 0.759], [11.295, 6.616, 5.89], [10.783, 8.698, 2.156], [10.255, 8.52, 10.899], [5.992, 6.658, 0.891], [4.829, 7.323, 4.901], [0.589, 4.172, 1.23], [7.497, 4.921, 4.15], [5.09, 2.934, 10.542], [5.935, 5.292, 9.417], [10.34, 7.052, 8.538], [4.375, 9.771, 8.462], [5.915, 5.306, 6.253], [3.764, 8.072, 2.416], [9.828, 1.761, 5.37], [3.942, 6.932, 10.447], [2.587, 10.48, 3.69], [11.135, 5.991, 11.047], [0.323, 1.103, 9.298], [1.979, 2.299, 6.743], [7.169, 1.529, 0.542], [9.193, 8.344, 6.27], [8.66, 5.323, 6.564]], "Ta": [[1.346, 5.55, 5.248], [7.837, 9.298, 7.407], [3.283, 8.675, 4.318], [2.944, 8.221, 0.108], [1.398, 2.481, 1.868], [9.542, 10.268, 10.42]], "Te": [[4.925, 0.696, 3.779], [5.536, 8.932, 2.026], [7.868, 3.414, 0.567], [9.003, 8.167, 2.196], [7.748, 0.15, 1.766], [9.115, 4.666, 3.218], [1.219, 0.193, 11.008], [9.574, 6.794, 10.34], [4.859, 1.009, 10.188], [10.783, 8.422, 5.253], [0.148, 11.077, 7.522], [4.908, 5.171, 0.992], [7.322, 6.396, 5.645], [2.715, 9.003, 8.008], [0.508, 2.087, 4.938], [8.28, 1.48, 8.047], [0.96, 10.077, 2.684], [2.351, 3.521, 8.066], [10.202, 5.31, 7.683], [5.49, 7.12, 9.303], [0.401, 6.022, 1.483], [10.987, 2.794, 9.939], [9.126, 0.082, 4.89]], "Ti": [[5.591, 3.515, 8.874], [5.257, 10.493, 6.787], [4.236, 6.149, 6.067], [3.689, 3.758, 3.589]]}}, "run_times": ["melt and quench on the learned potential PET-MAD-S 1.6 (with VASP's single points, to correct its pressure), 6 runs (98 to 102 atoms): 6,769 to 11,610 s each on 4 vCPUs (AMD EPYC).", "r²SCAN+rVV10 relaxation in VASP, 6 runs (98 to 102 atoms): 432 to 1,337 s each on 16 vCPUs (AMD EPYC, Intel Xeon).", "r²SCAN response to a field in VASP, 3 runs (98 to 102 atoms): 1,851 to 3,119 s each on 16 vCPUs (AMD EPYC, Intel Xeon).", "r²SCAN+rVV10 force constants in VASP, 3 runs (98 to 102 atoms): 459 to 730 s each on 16 vCPUs (AMD EPYC, Intel Xeon).", "r²SCAN+rVV10 elastic constants in VASP, 6 runs (98 to 102 atoms): 709 to 1,509 s each on 16 vCPUs (AMD EPYC).", "HSE06 levels in VASP, 4 runs (98 to 102 atoms): 252 to 368 s each on 16 vCPUs (AMD EPYC, Intel Xeon).", "r²SCAN optical spectrum in VASP, 4 runs (98 to 102 atoms): 421 to 833 s each on 16 vCPUs (AMD EPYC, Intel Xeon).", "r²SCAN response to a field in VASP, with no result: 3,905 s on 16 vCPUs (Intel Xeon)."]}